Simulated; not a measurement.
{"formula": "Hf2PdPt9", "space_group": "P4/mmm", "property": "plasma frequency and Fermi velocity", "method": {"name": "r²SCAN", "program": "The DFT code and BoltzTraP2 26.3.1", "known_error": "In our tests on 28 metals, its plasma frequencies missed the measured ones by 13% in the median and were mostly too high, most of all in the magnets Fe and FeSn, at 1.7 and 2.6 times the measured."}, "notes": ["BoltzTraP2 interpolated the bands from 1734 irreducible k-points. The sums over the Fermi surface are at 300 K, without spin–orbit coupling. The plasma frequency is Drude's, unscreened. All electrons are taken to have one mean free path λ, which isn't calculated. Correlations that make electrons heavier are left out."], "structure": {"cell": {"a": 3.984, "c": 11.941}, "sites": [["Hf", "2g", 0, 0, 0.3275], ["Pd", "1a", 0, 0, 0], ["Pt", "1c", 0.5, 0.5, 0], ["Pt", "2e", 0, 0.5, 0.5], ["Pt", "2h", 0.5, 0.5, 0.3338], ["Pt", "4i", 0, 0.5, 0.1674]], "relaxed_in": "r²SCAN", "starting_structure": "a calculated one from the Alexandria database"}, "values": {"plasma_frequency_eV": 4.09, "rms_fermi_velocity_1e5_m_per_s": 3.52, "resistivity_times_mean_free_path_1e-16_ohm_m2": 12.0, "lowest_plasma_frequency_eV": 2.96, "highest_plasma_frequency_eV": 4.55, "resistivity_times_mean_free_path_along_best_axis_1e-16_ohm_m2": 9.83, "resistivity_times_mean_free_path_along_worst_axis_1e-16_ohm_m2": 21.5}, "ground_state": {"method": "r²SCAN", "program": "dft", "energy_above_hull_meV_per_atom": 5, "magnetic_order": "none"}, "notes_on_the_results": {"notes": ["The plasma frequency is 4.55 eV in the ab plane and 2.96 along c, with a root mean square of 4.09. On their own k-mesh, these sums have 0.82 states per eV and atom at the Fermi level.", "The resistivity times λ is 9.83 × 10⁻¹⁶ Ω m² in the ab plane and 21.5 along c, with a harmonic mean of 12.0."]}, "run_times": {"this_property": ["r²SCAN single point with band energies (12 atoms, 256 k-points, bands at 50 k-points): 28 s on 4 vCPUs (AMD EPYC).", "r²SCAN single point with band energies, 9 runs (12 atoms, 256 k-points): from 7 s (bands at 126 k-points) to 55 s (bands at 867 k-points) on 16 vCPUs, summing to 5.0 min.", "BoltzTraP2, band interpolation and Boltzmann transport, 5 runs (12 atoms, 9 bands): from 3 s (50 irreducible k-points) to 22 s (1,734 irreducible k-points) on 4 vCPUs, summing to 41 s.", "Together these used 84 vCPU-minutes."]}}